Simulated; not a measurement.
{"formula": "Mg2CdSe3", "space_group": "Cc", "property": "core-level shift in X-ray photoemission", "of": {"line": "Mg 2p", "reference": "magnesium, in space group 194"}, "method": {"name": "r²SCAN without spin–orbit coupling, with a core electron taken out of one atom in a supercell of 36 atoms, and the valence electrons relaxed (ΔSCF). Our own script subtracts the reference crystal's result", "program": "VASP 6.6.1, with our DFT code and pydefect 0.10.1 for a charged supercell's images", "known_error": "In our tests on 31 lines of mostly covalent crystals with a gap and no oxygen or halogen, it missed the measured shifts by 0.3 eV on average, usually too high, and by about 0.9 in diamond, AlN and ZnS, while in ionic oxides most shifts were about 1 eV too high."}, "notes": ["The hole leaves the supercell charged. The screening part includes a correction of +0.43 eV for its periodic images, with the electrons' permittivity of 4.8 that our DFT code gives in r²SCAN.", "Counted from the valence band's top, as the known error's measurements of such crystals are too, a shift tells as much of that top as of the atom's charge. Counted from the Fermi level, as most spectra are, the line would lie higher by up to that top's real distance from the conduction band. The top is r²SCAN's, whose error differs between kinds of state, so a small shift between two crystals with unlike tops may be the functional's.", "The sites of Mg are numbered as the structure lists them, and a value without a site is the mean over its atoms.", "A positive shift is a higher binding energy than the reference's. The initial-state part is from the level's depth in the ground state, and the screening part is positive where the hole is screened less well than in the reference. Satellites, vibrations and surfaces are left out.", "The level's depth is from the crystal's own cell, and the screening part from two runs of the supercell with the same settings, with the hole and without. There the hole's atom is a species of its own, and the others may have softer PAW files.", "The reference was calculated at its measured structure.", "The remaining notes are on the crystal's structure and ground state.", "The gap in r²SCAN+rVV10 is typically 20 to 30% too narrow, by our tests."], "structure": {"cell": {"a": 7.327, "b": 12.691, "c": 7.33, "beta": 109.48}, "sites": [["Mg", "4a", 0, 0.0828, 0], ["Mg", "4a", 0.0017, 0.2488, 0.5], ["Cd", "4a", 0.0019, 0.415, 0.001], ["Se", "4a", 0.3707, 0.0874, 0.1184], ["Se", "4a", 0.373, 0.2552, 0.6287], ["Se", "4a", 0.385, 0.4168, 0.129]], "relaxed_in": "r²SCAN+rVV10", "starting_structure": "a calculated one from the Alexandria database"}, "values": {"binding_energy_from_the_valence_band_top_eV": 49.23, "binding_energy_shift_eV": -0.27, "initial_state_part_eV": -1.6, "screening_part_eV": 1.34, "binding_energy_from_the_valence_band_top_by_site_eV": {"Mg1": 49.23, "Mg2": 49.24}, "binding_energy_shift_by_site_eV": {"Mg1": -0.27, "Mg2": -0.26}, "initial_state_part_by_site_eV": {"Mg1": -1.61, "Mg2": -1.6}, "screening_part_by_site_eV": {"Mg1": 1.34, "Mg2": 1.34}, "counted_from": "the valence band's top", "reference_counted_from": "the Fermi level"}, "ground_state": {"method": "r²SCAN+rVV10", "program": "our DFT code", "energy_above_hull_meV_per_atom": 17, "magnetic_order": "none"}, "run_times": {"this_property": ["Our DFT code, r²SCAN DFPT permittivity and Born charges with their ground state (12 atoms, 4×4×4 k-mesh, further k-points of its own for the field's response): 43 s on 16 vCPUs (AMD EPYC).", "pydefect, image-charge correction: 3 s on 4 vCPUs (AMD EPYC).", "Its runs, timed or not, include those on its reference."]}}